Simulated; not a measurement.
{"formula": "Sc4RuZn", "space_group": "P4/mmm", "property": "relaxed structure and formation energy", "method": {"name": "r²SCAN", "program": "dft", "known_error": "On alloys and other crystals with few anions or none in our tests, it missed measured formation enthalpies by 0.05 eV per atom and volumes by 1.5% on average. Its competing phases and elements may have used any of our builds. Put on one zero, their energies agreed within 0.13 meV per atom in nine of ten, but about one magnetic run in fifty ended in another state."}, "notes": ["A learned potential took the relaxation's first steps, and DFT finished it. No distortion of lower symmetry was looked for, except any that an order of spins or orbitals brings, so the crystal may be unstable against one.", "The hull is built from a list of measured and predicted phases of these elements, in the same method. Most of those were relaxed by a learned potential and then loosely by DFT, which in a few left the potential's cell as it was.", "In our tests the cohesive energies of 22 transition metals missed by 0.4 eV per atom on average, and a compound carries its elements' errors in proportion.", "The states at the Fermi level are averaged over about 0.1 eV.", "A label such as Sc1 counts that element's sites, in the structure's order.", "The formation energy is relative to hcp Sc (ferromagnetic in r²SCAN, unlike the real metal; the moments lower that metal by about 40 meV per Sc atom), hcp Ru and hcp Zn.", "Our list of phases has no other structure of this formula, so none was compared."], "caution": "Some of these results are doubtful; see the notes after them.", "structure": {"cell": {"a": 3.257, "c": 11.484}, "sites": [["Sc", "2g", 0, 0, 0.3537], ["Sc", "2h", 0.5, 0.5, 0.1312], ["Ru", "1a", 0, 0, 0], ["Zn", "1d", 0.5, 0.5, 0.5]], "relaxed_in": "r²SCAN", "before_relaxation": {"source": "a calculated one from the Alexandria database", "space_group": "P4/mmm", "cell": {"a": 3.272, "c": 11.422}, "sites": [["Sc", "2g", 0, 0, 0.3534], ["Sc", "2h", 0.5, 0.5, 0.1329], ["Ru", "1a", 0, 0, 0], ["Zn", "1d", 0.5, 0.5, 0.5]]}}, "values": {"formation_energy_eV_per_atom": -0.357, "energy_above_hull_meV_per_atom": 44, "cohesive_energy_eV_per_atom": 4.34, "band_gap_eV": 0.0, "states_at_fermi_level_per_eV_per_atom": 0.32, "unenhanced_sommerfeld_coefficient_mJ_per_K2_per_mol_of_atoms": 0.76, "density_g_per_cm3": 4.72, "volume_Å3_per_atom": 20.3, "magnetic_order": "antiferromagnetic", "kind_of_order_is_decided_in_this_method": true, "net_moment_μB_per_formula_unit": 0.0, "dimensions_of_bonding": 3, "is_polar": false, "nearest_neighbours_Å": {"Sc–Ru": 2.75, "Sc–Zn": 2.85}, "neighbours": {"Sc1": "4 Zn at 2.85 Å and 9 Sc (4 at 3.26, 1 at 3.36 and 4 at 3.44 Å)", "Sc2": "4 Ru at 2.75 Å and 9 Sc (1 at 3.01, 4 at 3.26 and 4 at 3.44 Å)", "Ru": "8 Sc at 2.75 Å [cube]", "Zn": "8 Sc at 2.85 Å and 4 Zn at 3.26 Å"}, "shortest_distances_of_other_pairs_Å": {"Ru–Ru": 3.26}, "lowest_mixture_of_other_formulas": [{"formula": "Sc2Ru", "space_group": "I4/mmm", "share_of_atoms": 0.5, "formation_energy_eV_per_atom": -0.506, "structure_is_from": "OQMD"}, {"formula": "Sc2Zn", "space_group": "Pnma", "share_of_atoms": 0.5, "formation_energy_eV_per_atom": -0.295, "structure_is_from": "OQMD"}], "energy_above_that_mixture_meV_per_atom": 44}, "notes_on_the_results": {"notes": ["Only some starts reach its moments, and DFT often gives such a metal moments that the real one lacks, so this one's may not be real."]}, "run_times": {"relaxation_and_ground_state": ["The learned potential PET-MAD, first guess at the structure, which DFT may not use (6 atoms): 11 s on 4 vCPUs (Intel Xeon).", "r²SCAN single point, 18 runs: from 9 s (6 atoms, 256 k-points, light settings) to 70 s (6 atoms, 726 k-points, spin-polarised) on 4 vCPUs (Intel Xeon), summing to 9.2 min.", "r²SCAN relaxation (6 atoms, 324 k-points, spin-polarised, 7 steps): 20 s on 16 vCPUs (Intel Xeon).", "r²SCAN relaxation (6 atoms, 324 k-points, 5 steps): 17 s on 4 vCPUs (Intel Xeon).", "r²SCAN single point with band energies (6 atoms, 726 k-points, bands at 164 k-points, spin-polarised): 28 s on 16 vCPUs (Intel Xeon).", "Together these used 52 vCPU-minutes."]}}